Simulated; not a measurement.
{"formula": "YbIr", "space_group": "Pm-3m", "property": "Bader charges", "method": {"name": "r²SCAN, with Bader's analysis of the density", "program": "our DFT code", "known_error": "In our tests on over 100 crystals, our DFT code's and VASP's mean charges of an element differed by 0.01 e in the median, and by about 0.3 e at most, in perchlorates, where our DFT code's match a calculation with all the electrons."}, "notes": ["A Bader charge is not an oxidation state: in a salt it's usually smaller, and in an alloy it also counts how the atoms share the space.", "Our own script averages the atoms' charges, and gives any maximum of the density on a bond between two like atoms of a non-metal or metalloid to those atoms.", "Electrons between the atoms, as in an electride, count as an atom's unless the density has a maximum there.", "The values leave out spin–orbit coupling.", "The remaining notes are on the crystal's structure and ground state.", "r²SCAN binds trivalent Yb too weakly, by about 0.6 eV for each Yb atom beyond its usual error, and divalent YbCl₂ by 0.4, in our tests against measurement. It also puts Yb's filled 4f levels too high, which narrows the gap of a compound of divalent Yb or closes it.", "r²SCAN can give a metal moments that are too large, or that the real one lacks, and can choose the wrong order."], "caution": "The crystal's structure or ground state is in some doubt; see the notes after the results.", "values": {"mean_charges_e": {"Yb": 1.47, "Ir": -1.47}, "mean_basin_volumes_Å3": {"Yb": 13.5, "Ir": 24.3}}, "structure": {"cell": {"a": 3.357}, "sites": [["Yb", "1a", 0, 0, 0], ["Ir", "1b", 0.5, 0.5, 0.5]], "relaxed_in": "r²SCAN", "starting_structure": "a measured one from the Crystallography Open Database"}, "ground_state": {"method": "r²SCAN", "program": "our DFT code", "energy_above_hull_meV_per_atom": 61, "magnetic_order": "ferromagnetic"}, "notes_on_the_results": {"notes": ["The remaining notes are on the crystal's structure and ground state.", "Spin–orbit coupling takes the ground state's density of states at the Fermi level from 1.67 to 4.16 per eV per atom. So large a change may come from a sharp peak, and is then unreliable.", "Spin–orbit coupling takes the ground state's largest spin moment from 0.63 to 0.43 μB."]}, "run_times": {"this_property": ["Our DFT code, r²SCAN single point with Bader charges (2 atoms, 5,488 k-points, spin-polarised): 36 s on 4 vCPUs (AMD EPYC)."]}}